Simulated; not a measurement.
{"formula": "Y3Co6Ga2", "space_group": "Im-3m", "property": "Bader charges", "method": {"name": "r²SCAN, with Bader's analysis of the density", "program": "our DFT code", "known_error": "In our tests on over 100 crystals, our DFT code's and VASP's mean charges of an element differed by 0.01 e in the median, and by about 0.3 e at most, in perchlorates, where our DFT code's match a calculation with all the electrons."}, "notes": ["A Bader charge is not an oxidation state: in a salt it's usually smaller, and in an alloy it also counts how the atoms share the space.", "Our own script averages the atoms' charges, and gives any maximum of the density on a bond between two like atoms of a non-metal or metalloid to those atoms.", "Electrons between the atoms, as in an electride, count as an atom's unless the density has a maximum there.", "The remaining notes are on the crystal's structure and ground state.", "r²SCAN puts the magnetic metals Cr, Fe and Co too low in energy beside many of their compounds, so one that has been made can seem unstable, most of all where that element is among its competing phases.", "r²SCAN can give a metal moments that are too large, or that the real one lacks, and can choose the wrong order."], "structure": {"cell": {"a": 8.897}, "sites": [["Y", "12e", 0.2855, 0, 0], ["Co", "24h", 0, 0.3379, 0.3379], ["Ga", "8c", 0.25, 0.25, 0.25]], "relaxed_in": "r²SCAN", "starting_structure": "a guess, made by putting other elements into another crystal's structure, and relaxing or resizing it with learned potentials"}, "values": {"mean_charges_e": {"Y": 1.45, "Co": -0.5, "Ga": -0.54}, "mean_basin_volumes_Å3": {"Y": 16.2, "Co": 14.8, "Ga": 18.1}, "electrons_outside_the_atoms_per_formula_unit": 0.26}, "ground_state": {"method": "r²SCAN", "program": "our DFT code", "energy_above_hull_meV_per_atom": 75, "magnetic_order": "ferromagnetic"}, "notes_on_the_results": {"notes": ["The density has maxima away from the nuclei, whose 0.26 electrons per formula unit belong to no atom."]}, "run_times": {"this_property": ["Our DFT code, r²SCAN single point with Bader charges (22 atoms, 7×7×7 k-mesh, spin-polarised): 32 s on 16 vCPUs (AMD EPYC)."]}}